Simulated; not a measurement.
{"formula": "CsBiGeO4", "space_group": "P2_1/m", "property": "Bader charges", "method": {"name": "r²SCAN, with Bader's analysis of the density", "program": "our DFT code", "known_error": "In our tests on over 100 crystals, our DFT code's and VASP's mean charges of an element differed by 0.01 e in the median, and by about 0.3 e at most, in perchlorates, where our DFT code's match a calculation with all the electrons."}, "notes": ["A Bader charge is not an oxidation state: in a salt it's usually smaller, and in an alloy it also counts how the atoms share the space.", "Our own script averages the atoms' charges, and gives any maximum of the density on a bond between two like atoms of a non-metal or metalloid to those atoms.", "The values leave out spin–orbit coupling.", "The remaining notes are on the crystal's structure and ground state.", "With spin–orbit coupling a gap in r²SCAN is usually too narrow, so it needn't be nearer the real one than the gap without."], "values": {"mean_charges_e": {"Cs": 0.89, "Bi": 1.92, "Ge": 2.38, "O": -1.3}, "mean_basin_volumes_Å3": {"Cs": 37.0, "Bi": 21.3, "Ge": 8.0, "O": 17.3}}, "structure": {"cell": {"a": 6.384, "b": 5.88, "c": 7.933, "beta": 108.67}, "sites": [["Cs", "2e", 0.2112, 0.25, 0.4586], ["Bi", "2e", 0.2704, 0.25, 0.9737], ["Ge", "2e", 0.7661, 0.25, 0.8402], ["O", "2e", 0.9071, 0.25, 0.6877], ["O", "2e", 0.9754, 0.25, 0.0529], ["O", "4f", 0.4085, 0.5118, 0.1698]], "relaxed_in": "r²SCAN", "starting_structure": "a calculated one from the Alexandria database"}, "ground_state": {"method": "r²SCAN", "program": "our DFT code", "energy_above_hull_meV_per_atom": 24, "magnetic_order": "none"}, "notes_on_the_results": {"notes": ["The basins leave out 4% of the cell, where the density is under 0.001 electrons per bohr³.", "The remaining notes are on the crystal's structure and ground state.", "Without spin–orbit coupling, a wide gap in r²SCAN of an oxide of Bi is typically within about 10% of the measured edge of absorption."]}, "run_times": {"this_property": ["Our DFT code, r²SCAN single point with Bader charges (14 atoms, 150 k-points): 12 s on 16 vCPUs (Intel Xeon)."]}}